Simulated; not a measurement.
{"fragment": "SiCl2I2", "formula": "SiCl2I2", "face": "δ-Ni₂Si(100)", "about": "Part of a network of reactions for the thermal atomic layer deposition of Ni2Si on itself. The slab was cut from the crystal at rev-vdW-DF2's lattice (a = 5.016, b = 3.715, c = 7.040 Å), and is 6.9 Å thick, with its lowest 44% of atoms held and Ni outermost. In rev-vdW-DF2 it had the lowest surface energy, by only 1 to 3%, of 57 endings of 9 low-index faces that aren't polar, each in its smallest cell, at chemical potentials midway between those of the film's equilibria with its two neighbouring solids. In rev-vdW-DF2's tests of this slab with Cl, CO and an adatom, a finer k-mesh than the energies' moved an energy of adsorption by up to 0.007 eV (0.5%), a wider cell (where the site was the same) by 0.009 eV (0.7%), and more held layers by 0.07 eV (5.0%), where the percentages are of those energies' mean size. The film is taken to be this form of the crystal, though it may grow in another, or be amorphous.", "method": "Plane-wave PAW DFT. rev-vdW-DF2 made the structures and vibrations, from starts that learned potentials proposed, and r²SCAN+rVV10, optB88-vdW and RPBE are single points on those structures. optB88-vdW is close kin to rev-vdW-DF2, so their agreement shows little, and RPBE has no dispersion, so it binds large fragments too weakly. A star marks what is adsorbed. Each fragment is alone in its cell on a clean face, where a film that grows is crowded and rough. Energies are electronic, with no zero-point energy unless they say so. The slab is Ni48Si24, with its lowest 32 atoms held, in a cell of 1.05 nm² by 25 Å, with a dipole correction. Its k-mesh is 2×2 shifted for structures and 3×3 for energies, which are extrapolated from a Gaussian smearing of 0.2 eV. Each energy had a search for lower electronic states. rev-vdW-DF2's also tested for a magnet, and the other methods have spin only where it found one. Free molecules and solids were relaxed in rev-vdW-DF2 too, in cells and meshes of their own, and each method has one cutoff for them and the slab. Atoms count as bonded within 1.22 times the sum of their covalent radii plus 0.1 Å, and hollows of different stacking aren't told apart. Wavenumbers are with the slab held still, so by the reduced mass the stretch of a bond to one of its atoms is too low, by up to about half where that atom is much the lighter.", "search": "The learned potential PET-MAD relaxed 112 starts, which were made by bringing the free molecule down onto the face, so a form that lies behind a barrier isn't among them. It then tried 96 changes to the lowest. Another learned potential relaxed 144 more starts. DFT relaxed 5 of the proposed structures.", "known_errors": ["Against 9 binding energies of H, O and small molecules on Ru, Rh and Ir, derived from measurements, the mean absolute error was 0.33 eV (29% of the mean size) in rev-vdW-DF2, 0.49 (43%) in r²SCAN+rVV10, 0.33 (29%) in optB88-vdW and 0.29 (25%) in RPBE. In rev-vdW-DF2, all of them were too strong. RPBE's error is mostly that of NH₃ and two alkanes, which it binds too weakly or not at all. In rev-vdW-DF2, 7 differences between them of over 0.2 eV (0.61 on average) were 25% off, and 100% had the right sign. So rev-vdW-DF2 missed our pass mark (0.2 eV and 25%, with differences under 50% off and 85% right in sign). Trends between faces are barely tested. No measured case had a halogen, a precursor or a large ligand, or was on Mo or a compound.", "A random 75 early fragments were searched again, about three times as hard and from another seed. In rev-vdW-DF2 that found a state over 0.1 eV lower (3% of a mean formation energy) in 6 of them, by at most 0.8 eV. The larger ones among them had had about 50 to 65 starts on PET-MAD, where later ones have 112."], "first_starts_that_became_something_else_on_PET-MAD": {"SiCl2I* + I*": 1}, "adsorption_energy_eV": {"reaction": "SiCl2I2(g) → SiCl2I2*", "rev-vdW-DF2": -1.69, "r²SCAN+rVV10": -1.88, "optB88-vdW": -1.73, "RPBE": -0.51, "range": "1.37 eV, 94% of their mean size (0.19 eV without RPBE)", "signs": "agree"}, "formation_energy_eV": {"reaction": "2 HCl(g) + SiH4(g) + 2 HI(g) → SiCl2I2* + 4 H2(g)", "rev-vdW-DF2": -4.55, "r²SCAN+rVV10": -4.86, "optB88-vdW": -4.68, "RPBE": -3.01, "range": "1.85 eV, 43% of their mean size (0.31 eV without RPBE)", "signs": "agree"}, "desorption": {"about": "Whole, by detailed balance with an ideal gas, assuming that every collision sticks with no barrier, on 15 sites a nm². It may react sooner. The adsorbate's atoms vibrate harmonically on a rigid slab, with imaginary modes and those under 50 cm⁻¹ raised to that, which understates the entropy of what is loosely bound.", "°C": [200, 300, 400], "rev-vdW-DF2_zero_point_change_on_adsorbing_eV": 0.01, "free_energy_of_adsorption_at_10_Pa_eV": {"rev-vdW-DF2": [-0.32, -0.05, 0.22], "r²SCAN+rVV10": [-0.51, -0.24, 0.03], "optB88-vdW": [-0.36, -0.09, 0.18], "RPBE": [0.85, 1.12, 1.39]}, "log10_rate_constant_per_s": {"rev-vdW-DF2": [0.2, 3.1, 5.2], "r²SCAN+rVV10": [-1.8, 1.5, 3.8], "optB88-vdW": [-0.2, 2.8, 4.9], "RPBE": [12.7, 13.5, 14.0], "range": [14.5, 12.0, 10.2], "range_without_RPBE": [2.0, 1.6, 1.4]}}, "in_rev-vdW-DF2": {"bonded": "I to 1 Ni (×2)", "bonds_to_the_slab_Å": {"I4–Ni(s)": [2.51], "I5–Ni(s)": [2.51]}, "own_bonds_Å": {"Cl1–Si2": 2.06, "Si2–Cl3": 2.05, "Si2–I4": 2.51, "Si2–I5": 2.51}, "bader_charge_e": 0.08, "bader_charges_e": {"Cl1": -0.71, "Si2": 2.03, "Cl3": -0.72, "I4": -0.25, "I5": -0.25}, "work_function_eV": {"clean": 4.95, "with_it": 4.34}, "d_band_centre_of_the_bonded_atoms_when_clean_eV": -1.33, "largest_move_of_a_slab_atom_Å": 0.1, "wavenumbers_cm-1": "22 23 27 41 72 74 94 112 120 126 146 219 355 498 562", "poses_and_their_eV_above_it_on_the_structures_mesh": [["I to 1 Ni (×2)", 0.0], ["I to 1 Ni (×2)", 0.06], ["Cl to 1 Ni; I to 1 Ni (×2)", 0.15], ["Cl to 1 Ni; I to 1 Ni", 0.18]], "structure_Å": "Cl1 0.00 0.00 5.39; Si2 0.09 0.10 3.34; Cl3 -1.19 -1.26 2.50; I4 -0.54 2.40 2.57; I5 2.43 -0.40 2.57; Ni(s) -0.41 2.24 0.07; Ni(s) 2.26 -0.29 0.07"}, "doubts": ["Some of these results are doubtful; see the notes after them."], "notes_on_the_results": {"doubts": ["In DFT 1 of its 5 starts didn't stay whole, and the lowest of those became SiCl2I* + I*, so this minimum may be a high and short-lived one, whose energy is no guide to how strongly the face binds it."]}, "run_times": ["a search for a fragment's poses with the learned potential PET-MAD (77 atoms): 540 s on 16 vCPUs (AMD EPYC).", "relaxations with a learned potential, and not DFT (77 atoms): 13 s on one shared H100.", "rev-vdW-DF2 relaxation of a slab, 6 runs (72 to 77 atoms): 23 to 484 s each on 16 vCPUs (AMD EPYC, Intel Xeon).", "rev-vdW-DF2 single point on a slab, with a search for lower electronic states, 3 runs (72 to 77 atoms): 17 to 775 s each on 16 vCPUs (AMD EPYC, Intel Xeon).", "r²SCAN+rVV10 single point on a slab, with a search for lower electronic states, 2 runs (72 to 77 atoms): 100 to 485 s each on 16 vCPUs (AMD EPYC, Intel Xeon).", "optB88-vdW single point on a slab, with a search for lower electronic states, 2 runs (72 to 77 atoms): 37 to 44 s each on 16 vCPUs (AMD EPYC).", "RPBE single point on a slab, with a search for lower electronic states, 2 runs (72 to 77 atoms): 27 to 30 s each on 16 vCPUs (AMD EPYC).", "rev-vdW-DF2 force constants of an adsorbate by finite differences in the DFT code (77 atoms): 1,274 s on 16 vCPUs (Intel Xeon)."]}